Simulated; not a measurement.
{"material": "amorphous Zr₆₅Ti₃₅ oxide", "nominal_atomic_percent": {"O": 66.67, "Ti": 11.67, "Zr": 21.67}, "how_its_cells_were_made": "The learned potential PET-MAD-S 1.6 cooled 6 melts of about 102 atoms (starting temperature 3500 to 4100 K) at 78 to 90 K/ps, with its pressure corrected to DFT's, to 45% of their starting temperature, and then to 300 K in a few ps. VASP, in r²SCAN+rVV10 without spin, then relaxed each glass's atoms and volume at 0 K. Springs kept the hot anions from pairing. So fast a quench leaves more disorder than a real glass has, and the composition may really crystallise or unmix.", "cell": "Number 4 of 6. One cell's values scatter about the glass's.", "atoms_in_the_cell": {"O": 66, "Ti": 11, "Zr": 22}, "structure": {"method": "A learned potential's quench, last relaxed in r²SCAN+rVV10 by our DFT code.", "cubic_cell_side_angstrom": 10.609, "positions_angstrom": {"O": [[7.42, 10.01, 4.97], [6.07, 3.21, 6.33], [2.61, 6.13, 5.47], [6.56, 9.8, 2.39], [10.02, 10.02, 4.44], [0.51, 2.52, 6.67], [1.29, 5.69, 8.07], [0.55, 6.86, 1.22], [10.07, 4.51, 2.73], [2.09, 4.22, 3.56], [8.81, 3.02, 0.55], [3.2, 3.31, 5.82], [1.88, 10.47, 2.13], [6.07, 2.85, 1.07], [6.2, 10.29, 9.66], [1.65, 0.89, 4.52], [0.19, 7.9, 8.93], [5.23, 5.99, 5.24], [6.08, 7.65, 0.44], [8.28, 7.58, 4.44], [10.03, 2.04, 4.13], [4.37, 0.92, 4.84], [5.27, 7.65, 8.27], [3.26, 4.62, 0.88], [10.15, 1.61, 8.98], [0.24, 1.96, 1.7], [5.64, 0.91, 7.33], [7.25, 5.28, 0.45], [7.65, 5.06, 3.11], [2.66, 6.88, 9.95], [3.68, 8.74, 1.3], [0.89, 4.08, 10.57], [3.17, 1.03, 7.43], [8.25, 4.62, 5.58], [7.98, 6.84, 7.46], [9.59, 4.58, 8.12], [4.52, 9.16, 6.36], [2.24, 3.22, 8.26], [7.14, 2.42, 3.97], [10.22, 7.6, 6.49], [0.37, 7.16, 3.79], [1.73, 1.31, 10.07], [4.73, 3.73, 3.67], [3.45, 9.58, 9.25], [0.19, 5.39, 5.55], [8.27, 1.67, 6.49], [2.33, 8.13, 7.08], [8.82, 6.76, 9.75], [10.32, 9.29, 2.1], [6.9, 4.54, 8.69], [7.0, 9.37, 7.61], [5.3, 6.21, 2.53], [8.83, 0.66, 2.42], [2.15, 8.72, 4.48], [2.7, 6.55, 2.44], [9.29, 10.07, 7.2], [3.88, 5.13, 7.59], [7.5, 2.2, 9.03], [4.28, 0.73, 0.57], [8.4, 7.63, 1.8], [4.36, 3.06, 9.51], [3.08, 2.29, 2.01], [8.85, 9.83, 10.2], [1.08, 10.59, 7.01], [1.32, 9.14, 0.03], [4.89, 5.66, 9.92]], "Ti": [[1.39, 1.51, 8.1], [9.82, 6.41, 8.15], [7.17, 3.45, 10.34], [4.28, 2.68, 0.73], [2.56, 10.54, 0.34], [5.22, 9.73, 8.07], [10.61, 2.48, 10.57], [7.07, 6.36, 1.84], [0.19, 0.49, 2.93], [1.13, 7.34, 5.48], [2.02, 8.26, 9.0]], "Zr": [[2.9, 4.86, 9.38], [6.43, 4.33, 4.62], [8.8, 2.67, 2.71], [9.89, 8.23, 0.18], [3.71, 5.45, 3.83], [10.12, 0.87, 5.86], [4.18, 6.97, 6.72], [8.33, 8.54, 6.3], [6.73, 6.49, 9.24], [9.39, 5.82, 4.2], [2.8, 10.22, 5.82], [8.12, 0.22, 8.71], [5.5, 9.68, 0.83], [6.42, 1.06, 5.39], [4.35, 2.69, 7.47], [1.21, 5.01, 1.8], [3.05, 2.31, 3.96], [8.1, 3.54, 7.34], [1.56, 4.35, 6.57], [4.19, 6.72, 0.84], [1.6, 8.35, 2.41], [8.38, 9.33, 3.13]]}}, "density": {"method": "The volume that VASP's r²SCAN+rVV10 gave after the learned potential's quench.", "known_error": "It was 4% from the measured density (root mean square) in 45 oxide glasses and dense films.", "g_per_cm3": 4.99}, "thermal_conductivity": {"method": "Calculated by the harmonic theory of Allen and Feldman, in r²SCAN+rVV10 without spin, by our plane-wave PAW DFT code. That relaxed the cell's atoms again at its volume, to 0.003 eV/Å, and found its force constants by perturbation theory, at 500 eV and Γ. They were interpolated to 4×4×4 wavevectors, with the long-ranged forces of the Born charges. A mode's diffusivity sums its couplings to the others by the heat flux, and we gave that sum's delta function a Gaussian's standard deviation of 1.2 meV, which is four spacings of the lower half of the modes. The modes have Bose–Einstein statistics, and the structure is frozen at every temperature. Anharmonicity, the long free paths of sound waves, any electrons' heat and a film's interfaces are left out.", "known_error": "It usually reads low, and it failed its check on films. For about 55 bulk oxide glasses at room temperature, it gave a median 0.8 of the measured value, and 0.65 to 1.1 for eight in ten. About a quarter of those were measured as diffusivities, which we multiplied by our own heat capacities. For 19 oxide and nitride films the median was 0.8 too, but that range was 0.5 to 1.6, and it predicted the changes between one laboratory's films no better than assuming none. In–Zn and In–Ga–Zn oxides read 0.45 to 0.75, and no oxide of Hf or Zr could be checked. Other temperatures are nearly unchecked, and the cold values can be much lower still, as Si₃N₄'s was at 100 K.", "at_300_k_w_per_m_k": 1.08, "along_x_y_and_z_at_300_k_w_per_m_k": [1.13, 1.02, 1.08], "by_temperature_w_per_m_k": {"100 K": 0.49, "150 K": 0.716, "200 K": 0.88, "250 K": 0.995, "300 K": 1.08, "400 K": 1.18, "500 K": 1.23, "600 K": 1.27}}, "dielectric_response": {"method": "Perturbation theory in r²SCAN+rVV10 by our DFT code, on a shifted 2×2×2 mesh, with the ions' part from the harmonic modes at Γ. One soft mode can dominate that part in a cell.", "known_error": "These weren't themselves checked against measurements. In 356 oxide cells both constants were a median 2% above those of a method in VASP, whose static constant erred by about 25% against measured oxides. That one was 1.6 to 1.8 times too high for five of nine films with much La or Zr, and only 0.4 to 0.6 of the four highest measured constants, those of Nb₂O₅, SrTa₂O₆, LaLuO₃ and a bismuth borate.", "electronic_dielectric_constant": 5.03, "static_dielectric_constant": 28.6, "mean_born_charges_e": {"O": -2.62, "Ti": 5.07, "Zr": 5.31}}, "run_times": ["r²SCAN+rVV10 relaxation, perturbation theory with a field and Allen–Feldman sums in our DFT code (99 atoms): 545 s on 16 vCPUs (AMD EPYC)."]}